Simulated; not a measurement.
{"formula": "K4Pa3NbO12", "space_group": "Im-3m", "property": "orbital make-up of the electronic states", "method": {"name": "r²SCAN, with Löwdin's projections of the states", "program": "our DFT code", "known_error": "In our tests on 61 crystals, our DFT code and VASP agreed within 0.05 eV on a centre and 1 point on a share nine times in ten, but another choice of orbitals often changes a share by 10 to 60% of itself, and typically moves a centre by 0.1 eV, or by 0.3 for an early metal's d and 0.7 for a metal's p."}, "notes": ["Our DFT code projects the states on free atoms' orbitals, made orthogonal by Löwdin's method, and our own script averages over energy, so counts and shares are approximate.", "A shell's centre is the mean energy of the middle 80% of its filled states, over all its element's atoms, and its marks are the means around their 10% and 90% points. Its count includes its share of the bonds, so a formally empty shell has one too.", "What a shell has below the lowest energy that is counted, as in the 2s bands of N, O and F, is left out, so its count can be short.", "Energies are from the valence-band top, and states are counted down to −12 eV, or −17 for K 3p. A shell may have gaps between its marks, so its centre is a mean and needn't be a level. Weight in a distant band can pull a mark far out, and the centre too.", "In reality the 5f states of Pa are much changed by spin–orbit coupling and by correlation, which are left out, so their figures are only a rough guide.", "The shares of the highest filled and the lowest empty state are means over any states that are degenerate with them. Those within 0.3 eV can differ, since a flatter band nearby can outweigh that state.", "The rest of the states lies in shells that aren't named, such as most elements' outer s, or in no orbital, as between the atoms. Most metals' empty p shells aren't projected on, so their neighbours' counts and shares take in part of that weight.", "The d shell of Pa is wide enough to take in part of the neighbours' states, so its weight in the filled states can be too high.", "The remaining notes are on the crystal's structure and ground state.", "Few compounds of Pa have been made, so a missing competing phase is likelier than usual.", "Where empty 5f levels set the gap, that in r²SCAN can be far narrower than a hybrid functional's, and we haven't tested it against measurement.", "With spin–orbit coupling a gap in r²SCAN is usually too narrow, so it needn't be nearer the real one than the gap without."], "structure": {"cell": {"a": 8.538}, "sites": [["K", "8c", 0.25, 0.25, 0.25], ["Pa", "6b", 0, 0.5, 0.5], ["Nb", "2a", 0, 0, 0], ["O", "12d", 0.25, 0, 0.5], ["O", "12e", 0.2378, 0, 0]], "relaxed_in": "r²SCAN", "starting_structure": "a calculated one from the Alexandria database"}, "values": {"filled_shells": {"K 3p": {"electrons_per_atom": 6.0, "centre_eV": -11.81, "lower_mark_eV": -11.9, "upper_mark_eV": -11.7}, "Pa 6d": {"electrons_per_atom": 1.6, "centre_eV": -2.94, "lower_mark_eV": -4.5, "upper_mark_eV": -1.5}, "Pa 5f": {"electrons_per_atom": 1.5, "centre_eV": -1.69, "lower_mark_eV": -2.9, "upper_mark_eV": -0.4}, "Nb 4d": {"electrons_per_atom": 2.5, "centre_eV": -2.85, "lower_mark_eV": -3.9, "upper_mark_eV": -1.9}, "O 2p": {"electrons_per_atom": 4.7, "centre_eV": -1.78, "lower_mark_eV": -3.5, "upper_mark_eV": -0.3}}, "shares_within_0.3_eV_of_the_valence_band_top_percent": {"O 2p": 90, "Pa 5f": 5, "Pa 6d": 1, "the rest": 4}, "shares_within_0.3_eV_of_the_conduction_band_bottom_percent": {"Pa 5f": 80, "Nb 4d": 14, "O 2p": 2, "Pa 6d": 2, "the rest": 1}, "shares_of_the_highest_filled_state_percent": {"O 2p": 98, "Pa 6d": 2, "the rest": 1}, "shares_of_the_lowest_empty_state_percent": {"Pa 5f": 99, "the rest": 1}}, "ground_state": {"method": "r²SCAN", "program": "our DFT code", "energy_above_hull_meV_per_atom": 26, "magnetic_order": "none"}, "notes_on_the_results": {"notes": ["The highest energy at which K 3p holds most of the states is −11.63 eV, and the next band begins 7.00 eV above that."]}, "run_times": {"this_property": ["Our DFT code, r²SCAN single point with density of states (20 atoms, 4×4×4 k-mesh, 9×9×9 k-mesh for the density of states): 19 s on 16 vCPUs (Intel Xeon)."]}}